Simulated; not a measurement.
{"series": "Ions by the loss of OMe from WOₙ(OMe), in the gas", "what_changes": "the number of O ligands, n", "about": "These values are gathered from the members' own records, and the series may have further members that aren't given here. A pair of members is compared in the methods that have both. The methods disagree on it if two put it in opposite orders, each by more than any stated margin, and it's otherwise too close to tell if one is within that margin. Signs are counted likewise. A percentage is null where the mean size is within the margin. Agreement between methods doesn't show that they're right.", "quantities": [{"quantity": "the threshold at 0 K of dissociative attachment, with the electron on what is lost, in eV", "methods_and_checks": ["A threshold is the least energy that an electron has to bring for the parts at rest, with no barrier or resonance calculated, and a negative one means that the step gives out energy. Single points in PySCF, in a triple-zeta basis with diffuse functions (quadruple zeta for CCSD(T)), on ωB97X-D3(BJ) structures, with a shared spin–orbit shift and, unless the value is vertical, zero-point energy. A member may never have been made. Each ion has the lowest form that any start reached. Other isomers weren't searched for, and may lie lower. Thresholds of attachment aren't checked against measurements."], "members": [{"member": "e⁻ + W(OMe) → W + OCH3⁻", "note": "The methods disagree on the spin of W(OMe): the sextet is lower in PBE0-D3(BJ) and r²SCAN-D4, by up to 0.33 eV. The relaxed W(OMe) is taken as the quartet in every method. The spin–orbit shift, which is only rough for a transition metal's ions, is 0.35 eV for this value. Its own record has more doubts.", "ωB97M-V": 2.66, "PBE0-D3(BJ)": 2.17, "r²SCAN-D4": 2.1, "B2GP-PLYP-D3(BJ)": 2.73, "CCSD(T)": 2.51}, {"member": "e⁻ + WO(OMe) → WO + OCH3⁻", "note": "The methods disagree on the spin of WO: the singlet is lower in r²SCAN-D4, by up to 0.03 eV. The relaxed WO is taken as the triplet in every method.", "ωB97M-V": 2.82, "PBE0-D3(BJ)": 3.12, "r²SCAN-D4": 3.33, "B2GP-PLYP-D3(BJ)": 2.94, "CCSD(T)": 2.79}, {"member": "e⁻ + WO2(OMe) → WO2 + OCH3⁻", "note": "In ωB97M-V, WO2 is a mixture of spins (⟨S²⟩ is 0.44, against 0.00 for a pure singlet), and no energy is corrected for that.", "ωB97M-V": 3.39, "PBE0-D3(BJ)": 3.43, "r²SCAN-D4": 3.44, "B2GP-PLYP-D3(BJ)": 3.48, "CCSD(T)": 3.3}], "agreement": {"margin": 0.05, "all methods": {"on_each_member's_sign": {"agree": 3, "disagree": 0}, "on_each_pair's_order": {"agree": 3, "disagree": 0}}, "PBE0-D3(BJ) against ωB97M-V": {"on_each_member's_sign": {"agree": 3, "disagree": 0}, "on_each_pair's_order": {"agree": 3, "disagree": 0}, "mean_difference": -0.05, "mean_absolute_difference_as_percent_of_the_mean_size": 9.4, "mean_absolute_difference_in_changes_between_members_as_percent_of_their_mean_size": 108.2}, "r²SCAN-D4 against ωB97M-V": {"on_each_member's_sign": {"agree": 3, "disagree": 0}, "on_each_pair's_order": {"agree": 3, "disagree": 0}, "mean_difference": 0.0, "mean_absolute_difference_as_percent_of_the_mean_size": 12.6, "mean_absolute_difference_in_changes_between_members_as_percent_of_their_mean_size": 146.6}, "B2GP-PLYP-D3(BJ) against ωB97M-V": {"on_each_member's_sign": {"agree": 3, "disagree": 0}, "on_each_pair's_order": {"agree": 3, "disagree": 0}, "mean_difference": 0.0933, "mean_absolute_difference_as_percent_of_the_mean_size": 3.2, "mean_absolute_difference_in_changes_between_members_as_percent_of_their_mean_size": 6.8}, "CCSD(T) against ωB97M-V": {"on_each_member's_sign": {"agree": 3, "disagree": 0}, "on_each_pair's_order": {"agree": 3, "disagree": 0}, "mean_difference": -0.09, "mean_absolute_difference_as_percent_of_the_mean_size": 3.0, "mean_absolute_difference_in_changes_between_members_as_percent_of_their_mean_size": 16.4}}}, {"quantity": "the threshold at 0 K of dissociative ionisation, in eV", "methods_and_checks": ["A threshold is the least energy that an electron has to bring for the parts at rest, with no barrier or resonance calculated, and a negative one means that the step gives out energy. Single points in PySCF, in a triple-zeta basis with diffuse functions (quadruple zeta for CCSD(T)), on ωB97X-D3(BJ) structures, with a shared spin–orbit shift and, unless the value is vertical, zero-point energy. A member may never have been made. Each ion has the lowest form that any start reached. Other isomers weren't searched for, and may lie lower. The check that follows covers only the members that are marked as within it. On 16 measured thresholds of dissociative ionisation (of halomethanes, three hydrides and three carbonyls), ωB97M-V is off by a mean of 0.25 eV (2.1%), which passes the limit of 3% that was set beforehand, as do its trends."], "members": [{"member": "e⁻ + W(OMe) → W⁺ + OCH3 + 2 e⁻", "note": "The methods disagree on the spin of W(OMe): the sextet is lower in PBE0-D3(BJ) and r²SCAN-D4, by up to 0.33 eV. The relaxed W(OMe) is taken as the quartet in every method.", "ωB97M-V": 11.69, "PBE0-D3(BJ)": 11.36, "r²SCAN-D4": 11.41, "B2GP-PLYP-D3(BJ)": 11.76, "CCSD(T)": 11.69}, {"member": "e⁻ + WO(OMe) → WO⁺ + OCH3 + 2 e⁻", "ωB97M-V": 12.35, "PBE0-D3(BJ)": 12.24, "r²SCAN-D4": 12.3, "B2GP-PLYP-D3(BJ)": 12.32, "CCSD(T)": 12.29}, {"member": "e⁻ + WO2(OMe) → WO2⁺ + OCH3 + 2 e⁻", "ωB97M-V": 13.68, "PBE0-D3(BJ)": 13.52, "r²SCAN-D4": 13.53, "B2GP-PLYP-D3(BJ)": 13.56, "CCSD(T)": 13.53}], "agreement": {"margin": 0.05, "all methods": {"on_each_member's_sign": {"agree": 3, "disagree": 0}, "on_each_pair's_order": {"agree": 3, "disagree": 0}}, "PBE0-D3(BJ) against ωB97M-V": {"on_each_member's_sign": {"agree": 3, "disagree": 0}, "on_each_pair's_order": {"agree": 3, "disagree": 0}, "mean_difference": -0.2, "mean_absolute_difference_as_percent_of_the_mean_size": 1.6, "mean_absolute_difference_in_changes_between_members_as_percent_of_their_mean_size": 11.1}, "r²SCAN-D4 against ωB97M-V": {"on_each_member's_sign": {"agree": 3, "disagree": 0}, "on_each_pair's_order": {"agree": 3, "disagree": 0}, "mean_difference": -0.16, "mean_absolute_difference_as_percent_of_the_mean_size": 1.3, "mean_absolute_difference_in_changes_between_members_as_percent_of_their_mean_size": 11.6}, "B2GP-PLYP-D3(BJ) against ωB97M-V": {"on_each_member's_sign": {"agree": 3, "disagree": 0}, "on_each_pair's_order": {"agree": 3, "disagree": 0}, "mean_difference": -0.0267, "mean_absolute_difference_as_percent_of_the_mean_size": 0.6, "mean_absolute_difference_in_changes_between_members_as_percent_of_their_mean_size": 9.5}, "CCSD(T) against ωB97M-V": {"on_each_member's_sign": {"agree": 3, "disagree": 0}, "on_each_pair's_order": {"agree": 3, "disagree": 0}, "mean_difference": -0.07, "mean_absolute_difference_as_percent_of_the_mean_size": 0.6, "mean_absolute_difference_in_changes_between_members_as_percent_of_their_mean_size": 7.5}}}, {"quantity": "the threshold at 0 K of dissociative attachment, with the electron on what remains, in eV", "methods_and_checks": ["A threshold is the least energy that an electron has to bring for the parts at rest, with no barrier or resonance calculated, and a negative one means that the step gives out energy. Single points in PySCF, in a triple-zeta basis with diffuse functions (quadruple zeta for CCSD(T)), on ωB97X-D3(BJ) structures, with a shared spin–orbit shift and, unless the value is vertical, zero-point energy. A member may never have been made. Each ion has the lowest form that any start reached. Other isomers weren't searched for, and may lie lower. Thresholds of attachment aren't checked against measurements."], "members": [{"member": "e⁻ + W(OMe) → W⁻ + OCH3", "note": "The methods disagree on the spin of W(OMe): the sextet is lower in PBE0-D3(BJ) and r²SCAN-D4, by up to 0.33 eV. The relaxed W(OMe) is taken as the quartet in every method. The spin–orbit shift, which is only rough for a transition metal's ions, is 0.33 eV for this value.", "ωB97M-V": 3.06, "PBE0-D3(BJ)": 2.79, "r²SCAN-D4": 2.8, "B2GP-PLYP-D3(BJ)": 3.22, "CCSD(T)": 2.95}, {"member": "e⁻ + WO(OMe) → WO⁻ + OCH3", "ωB97M-V": 3.29, "PBE0-D3(BJ)": 3.44, "r²SCAN-D4": 3.55, "B2GP-PLYP-D3(BJ)": 3.6, "CCSD(T)": 3.39}, {"member": "e⁻ + WO2(OMe) → WO2⁻ + OCH3", "note": "In the reference determinant of CCSD(T), WO2⁻ is a mixture of spins (⟨S²⟩ is 1.09, against 0.75 for a pure doublet), which makes CCSD(T) and B2GP-PLYP-D3(BJ) less sure.", "ωB97M-V": 2.67, "PBE0-D3(BJ)": 2.71, "r²SCAN-D4": 2.73, "B2GP-PLYP-D3(BJ)": 3.02, "CCSD(T)": 2.78}], "agreement": {"margin": 0.05, "all methods": {"on_each_member's_sign": {"agree": 3, "disagree": 0}, "on_each_pair's_order": {"agree": 3, "disagree": 0}}, "PBE0-D3(BJ) against ωB97M-V": {"on_each_member's_sign": {"agree": 3, "disagree": 0}, "on_each_pair's_order": {"agree": 3, "disagree": 0}, "mean_difference": -0.0267, "mean_absolute_difference_as_percent_of_the_mean_size": 5.1, "mean_absolute_difference_in_changes_between_members_as_percent_of_their_mean_size": 67.7}, "r²SCAN-D4 against ωB97M-V": {"on_each_member's_sign": {"agree": 3, "disagree": 0}, "on_each_pair's_order": {"agree": 3, "disagree": 0}, "mean_difference": 0.02, "mean_absolute_difference_as_percent_of_the_mean_size": 6.4, "mean_absolute_difference_in_changes_between_members_as_percent_of_their_mean_size": 83.9}, "B2GP-PLYP-D3(BJ) against ωB97M-V": {"on_each_member's_sign": {"agree": 3, "disagree": 0}, "on_each_pair's_order": {"agree": 3, "disagree": 0}, "mean_difference": 0.273, "mean_absolute_difference_as_percent_of_the_mean_size": 9.1, "mean_absolute_difference_in_changes_between_members_as_percent_of_their_mean_size": 30.6}, "CCSD(T) against ωB97M-V": {"on_each_member's_sign": {"agree": 3, "disagree": 0}, "on_each_pair's_order": {"agree": 3, "disagree": 0}, "mean_difference": 0.0333, "mean_absolute_difference_as_percent_of_the_mean_size": 3.5, "mean_absolute_difference_in_changes_between_members_as_percent_of_their_mean_size": 35.5}}}]}